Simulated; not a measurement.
{"formula": "CaMg14Cu", "space_group": "Amm2", "property": "plasma frequency and Fermi velocity", "method": {"name": "r²SCAN", "program": "The DFT code and BoltzTraP2 26.3.1", "known_error": "In our tests on 28 metals, its plasma frequencies missed the measured ones by 13% in the median and were mostly too high, most of all in the magnets Fe and FeSn, at 1.7 and 2.6 times the measured."}, "notes": ["BoltzTraP2 interpolated the bands from 1799 irreducible k-points. The sums over the Fermi surface are at 300 K, without spin–orbit coupling. The plasma frequency is Drude's, unscreened. All electrons are taken to have one mean free path λ, which isn't calculated. Correlations that make electrons heavier are left out."], "caution": "The crystal's structure or ground state is in some doubt; see the notes after the results.", "values": {"plasma_frequency_eV": 4.83, "rms_fermi_velocity_1e5_m_per_s": 7.11, "resistivity_times_mean_free_path_1e-16_ohm_m2": 16.1, "lowest_plasma_frequency_eV": 4.01, "highest_plasma_frequency_eV": 5.34, "resistivity_times_mean_free_path_along_best_axis_1e-16_ohm_m2": 13.9, "resistivity_times_mean_free_path_along_worst_axis_1e-16_ohm_m2": 20.6}, "structure": {"cell": {"a": 10.227, "b": 6.245, "c": 11.355}, "sites": [["Ca", "2a", 0, 0, 0], ["Mg", "2b", 0.5, 0, 0.0171], ["Mg", "2b", 0.5, 0, 0.5137], ["Mg", "4c", 0.2223, 0, 0.3651], ["Mg", "4c", 0.2619, 0, 0.849], ["Mg", "4d", 0, 0.2396, 0.7482], ["Mg", "4e", 0.5, 0.2442, 0.2658], ["Mg", "8f", 0.2511, 0.2463, 0.6042], ["Cu", "2a", 0, 0, 0.5356]], "relaxed_in": "r²SCAN", "starting_structure": "a calculated one from the Alexandria database"}, "ground_state": {"method": "r²SCAN", "program": "dft", "energy_above_hull_meV_per_atom": 75, "magnetic_order": "none"}, "notes_on_the_results": {"notes": ["The plasma frequency is 5.34 eV along c, 5.03 along b and 4.01 along a, with a root mean square of 4.83. On their own k-mesh, these sums have 0.40 states per eV and atom at the Fermi level.", "The resistivity times λ is 13.9 × 10⁻¹⁶ Ω m² along c, 15.3 along b and 20.6 along a, with a harmonic mean of 16.1.", "The remaining notes are on the crystal's structure and ground state.", "Learned potentials relaxed some other structures of this formula and put them higher, and DFT didn't calculate them, so one may still be lower."]}, "run_times": {"this_property": ["r²SCAN single point with band energies, 10 runs (16 atoms, 120 k-points): from 10 s (bands at 52 k-points) to 1.9 min (bands at 740 k-points) on 16 vCPUs, summing to 8.5 min.", "BoltzTraP2, band interpolation and Boltzmann transport, 5 runs (16 atoms, 11 bands): from 8 s (52 irreducible k-points) to 27 s (1,799 irreducible k-points) on 4 vCPUs, summing to 67 s.", "Together these used 2.3 vCPU-hours."]}}